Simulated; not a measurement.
{"formula": "Sr6ScGa(BO3)6", "space_group": "R-3", "property": "surface energy and band edges", "of": {"face": "(3 1 -4 2)", "termination": "SrO (out of Sr2B3O4), with half a plane of O at 0.21 Å, half a plane of O at 1.03 Å, SrB3O3 (out of Sr2B3O4) at 1.37 Å and SrO at 1.52 Å beneath it as cut"}, "method": {"name": "r²SCAN on a slab, with HSE06 for the band edges that are marked so", "program": "dft", "known_error": "In our tests on ten faces, ionisation energies were on average 0.4 eV off in HSE06 and 0.8 in r²SCAN, and up to 1.1 and 1.7 too low (MgO), and seven faces' affinities 0.3 and 0.4 eV off on average, and up to 0.9 and 1.2; the surface energy is untested."}, "notes": ["The band edges are the crystal's own, and leave out the face's states in the gap.", "The cut isn't flat, but goes round some atoms.", "The cut breaks 21.8 Sr–O (2.53 to 2.79 Å), 2.6 Sc–O (2.13 Å) and 1.3 Ga–O (1.98 Å) bonds per nm², for the two new faces together.", "The slab is bare and stoichiometric. A learned potential (PET-OMat) chose its cut and starting positions, from which r²SCAN relaxed it, with its middle held. A reconstruction may have been missed.", "The remaining notes are on the crystal's structure and ground state.", "The gap in r²SCAN is typically 20 to 30% too narrow, by our tests."], "caution": "Some of these results are doubtful; see the notes after them.", "values": {"surface_energy_J_per_m2": 1.19, "ionisation_energy_eV": 5.92, "electron_affinity_eV": 0.57, "ionisation_energy_hse06_eV": 6.74, "electron_affinity_hse06_eV": 0.01, "gap_at_face_eV": 3.53, "filled_surface_states_above_valence_top_eV": 1.15, "empty_surface_states_below_conduction_bottom_eV": 0.67, "tensile_surface_stress_averaged_over_directions_N_per_m": 0.2, "outer_atoms_move_out_from_slab_middle_A": {"O": 0.02, "Sr": -0.18}}, "structure": {"cell": {"a": 12.069, "c": 9.051}, "sites": [["Sr", "18f", 0.0404, 0.4721, 0.3053], ["Sc", "3a", 0, 0, 0], ["Ga", "3b", 0, 0, 0.5], ["B", "18f", 0.0559, 0.1883, 0.2367], ["O", "18f", 0.0091, 0.264, 0.188], ["O", "18f", 0.0292, 0.8766, 0.1428], ["O", "18f", 0.0463, 0.157, 0.3853]], "relaxed_in": "r²SCAN", "starting_structure": "a calculated one from the Materials Cloud three-dimensional crystals database, as copied in the data set Massive Atomic Diversity", "slab": {"atoms": 256, "thickness_A": 19.5, "surface_cell": {"a": 7.59, "b": 20.54, "gamma": 91.1}}}, "ground_state": {"method": "r²SCAN", "program": "dft", "energy_above_hull_meV_per_atom": 0, "magnetic_order": "none"}, "notes_on_the_results": {"notes": ["The lowest of the face's empty states lies only 1.24 eV under the vacuum level, and so may reach well outside the face.", "Another cut of this face gives 1.17 J/m²."]}, "run_times": {"this_property": ["The learned potential PET-OMat, first guess at the structure, which DFT may not use (32 atoms): 11 s on 4 vCPUs (AMD EPYC).", "The learned potential PET-OMat, screening and relaxations of candidate slabs, 5 runs: from 13 s (at most 128 atoms) to 16 min (at most 128 atoms, 12 faces) on 16 vCPUs (AMD EPYC), summing to 38 min.", "r²SCAN single point, 16 runs: from 11 s (32 atoms, 128 k-points) to 7.4 min (160 atoms, 36 k-points, cell with vacuum) on 16 vCPUs (AMD EPYC), summing to 24 min.", "r²SCAN single point, 3 runs (32 atoms): from 14 s (54 k-points) to 19 s (36 k-points) on 4 vCPUs (AMD EPYC), summing to 48 s.", "r²SCAN relaxation in a fixed cell, 8 runs (cell with vacuum): from 25 s (64 atoms, 6 k-points, 6 steps) to 4.2 min (256 atoms, 3 k-points, 8 steps) on 16 vCPUs (AMD EPYC), summing to 16 min.", "r²SCAN single point with band energies, 4 runs (cell with vacuum): from 75 s (96 atoms, 9 k-points, bands at 17 k-points) to 6.1 min (256 atoms, 3 k-points, bands at 11 k-points) on 16 vCPUs (AMD EPYC), summing to 19 min.", "r²SCAN single point with band energies (32 atoms, 3×3×3 k-mesh, bands at 1 k-point): 10 s on 4 vCPUs (AMD EPYC).", "HSE06 single point with band energies (32 atoms, 3×3×3 k-mesh, bands at 2 k-points): 29 s on 16 vCPUs (AMD EPYC).", "HSE06 single point, 4 runs (cell with vacuum): from 72 s (64 atoms, 4 k-points) to 4.5 min (160 atoms, 2 k-points) on 16 vCPUs (AMD EPYC), summing to 12 min.", "Together these used 29 vCPU-hours.", "These runs were for 4 cuts of its faces together."]}}